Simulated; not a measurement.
{"formula": "CaMgZn2H8", "space_group": "P-3", "property": "effective masses", "method": {"name": "r²SCAN without spin–orbit coupling or phonons, as the bare bands' conductivity masses, averaged over each edge's carriers at 300 K", "program": "The DFT code and BoltzTraP2 26.3.1", "known_error": "In our tests against HSE06 with spin–orbit coupling, r²SCAN's mean masses were 8% off for the electrons of 12 semiconductors and 13% off for the holes of nine, which were mostly too light."}, "notes": ["A carrier's mass is the harmonic mean over directions.", "The distance to the next band is the least at one k-point, among the states within 0.1 eV of the edge.", "Coordinates of k are in the reciprocal axes of the conventional cell.", "The remaining notes are on the crystal's structure and ground state.", "The gap in r²SCAN is typically 20 to 30% too narrow, by our tests."], "caution": "Some of these results are doubtful; see the notes after them.", "values": {"electron_mass_mₑ": 1.2, "electron_masses_by_direction_mₑ": {"in the ab plane": 1.2, "along c": 1.2}, "electron_density_of_states_mass_mₑ": 3.3, "effective_density_of_conduction_states_at_300_K_per_cm3": 1.5e+20, "conduction_bottom_at": "near k = (0.11, 0.02, 0.45)", "distance_to_the_next_conduction_band_eV": 0.0, "hole_mass_mₑ": 1.2, "hole_masses_by_direction_mₑ": {"in the ab plane": 1.1, "along c": 1.5}, "hole_density_of_states_mass_mₑ": 4.2, "effective_density_of_valence_states_at_300_K_per_cm3": 2.1e+20, "valence_top_at": "near k = (0.04, 0.12, 0.07)", "distance_to_the_next_valence_band_eV": 0.58}, "structure": {"cell": {"a": 4.778, "c": 6.742}, "sites": [["Ca", "1a", 0, 0, 0], ["Mg", "1b", 0, 0, 0.5], ["Zn", "2d", "1/3", "2/3", 0.2401], ["H", "2d", "1/3", "2/3", -0.0001], ["H", "6g", 0.0464, 0.3131, 0.3055]], "relaxed_in": "r²SCAN", "starting_structure": "a calculated one from the Alexandria database"}, "ground_state": {"method": "r²SCAN", "program": "dft", "energy_above_hull_meV_per_atom": 53, "magnetic_order": "none"}, "notes_on_the_results": {"notes": ["HSE06 puts the conduction bottom near k = (0.33, 0.33, 0.09), so the electrons' masses may differ from these."]}, "run_times": {"this_property": ["r²SCAN single point with band energies, 3 runs (12 atoms, 81 k-points): from 5 s (bands at 2 k-points) to 8 s (bands at 68 k-points) on 4 vCPUs (Intel Xeon), summing to 19 s.", "r²SCAN single point with band energies, 4 runs (12 atoms, 81 k-points): from 5 s to 7 s (both of those: bands at 320 k-points) on 16 vCPUs (Intel Xeon), summing to 25 s.", "BoltzTraP2, band interpolation and Boltzmann transport (12 atoms, 5 bands, 607 irreducible k-points): 34 s on 4 vCPUs (AMD EPYC).", "Together these used 10 vCPU-minutes."]}}